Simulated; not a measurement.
{"film": "amorphous InGaZnO₄ of low density (5.24 g/cm³)", "defect": "an oxygen vacancy", "method": "Plane-wave PAW DFT in VASP 6.6.1, with the potentials In_d, Ga_d_GW, Zn, O and H, at 450 eV, in a periodic amorphous cell of about 72 metal atoms, made self-consistent at the one k-point (¼, ¼, ¼). Each run begins with a rough one in PBEsol, which in a charged cell gives a BRMIX warning, as it starts from neutral atoms. Every run is a single point at a structure that r²SCAN relaxed in our DFT code, in a cell that a learned potential had quenched. A defect's structure is a minimum from a search about one site. It needn't be the lowest there, nor its charge the stable one. The cell has one defect for about 100 O, and a uniform background cancels any charge. Its O are matched to the perfect film's by the least movement, which also names any vacant site, and a distance from the defect is from the nearest of that site and its H. r²SCAN and LAK are meta-GGAs, and HSE06 is a screened hybrid. A hyperfine coupling, as ESR or ENDOR sees it, is between the cell's one unpaired electron and a nucleus, with the atoms at rest, scalar relativity and no spin–orbit coupling. It has an isotropic (Fermi contact) part and a dipolar one, and its principal values include both. The core's polarisation is included for O, and left out for the metals. The nuclear g-factors are 5.586 for ¹H, −0.758 for ¹⁷O, 1.231 for ¹¹⁵In, 1.344 for ⁶⁹Ga and 0.350 for ⁶⁷Zn, from PySCF's table. An atom's spin is that within its own sphere, so the atoms' spins add up to less than one, and H's small sphere holds only about 37% of a neutral H atom's. The spread is the share of the atoms over which the spin lies, by the participation ratio of their spins' sizes. The pattern's standard deviation is that in field of all the ESR lines together, resolved splittings included, from the couplings of all the cell's In, Ga and H, taken as those isotopes, over all directions, at a g of 2 and in a much greater field. It isn't one line's width, and where one nucleus gives most of it, ESR may see separate lines. In, Ga and Zn count as bonded to O within 2.65, 2.35 and 2.5 Å, and to H within 2.45, 2.2 and 2.25, and H to O within 1.3.", "film's_making": "The film is modelled by 8 cubic, periodic and stoichiometric cells of 168 atoms, with no surface and no hydrogen of their own. A learned potential cooled each from a melt, at 10 K/ps from 1,900 to 700 K, in a swollen box that it then released, which left it less dense, with wider voids. r²SCAN relaxed the cells to zero pressure, though a cube keeps a shear stress of about 1 GPa, and aged them: it put a vacancy (neutral, and +2) or a proton at each O, or a hydride beside each metal atom, relaxed, undid that and relaxed again, and kept any form that was over 0.04 eV lower with no O–O or metal–metal bond. A wider search can still find lower ones. A sputtered or ALD film isn't made so, and its structure may differ.", "known_errors": "Such a form is almost never the stable one, and many sites have none. Of about 2,100, 99% lay over the mean of the two neighbouring charges in HSE06, and a neutral H atom by 1.7 to 3.2 eV. In eight small radicals in r²SCAN, each element's largest principal values were on average within 3% of those of PySCF with all electrons. In another, whose spin lies in a p orbital of O, r²SCAN's isotropic part there was 50% too large, and HSE06's 4%. At a Zn with spin in its d shell, the core's term that is left out can exceed the isotropic coupling. In six defects' cells in r²SCAN, four k-points moved the largest isotropic coupling by at most 3%, though in three the gap closed, so a larger cell, which wasn't tried, might not hold the electron so. LAK's and HSE06's values are at r²SCAN's structure, and would differ at their own. No second code has repeated a film.", "lab_check": "Against the largest principal values at ten nuclei, of interstitial Zn in ZnSe, H in CaF₂, muonium in MgO and the radicals ZnH, GaO and InO, HSE06's median miss was 5%, with eight within 30%, which passes our bars of 15% and three quarters. r²SCAN's was 5%, and LAK's 6%. But the only Ga and In among them, in GaO and InO, were 46 and 68% too small in HSE06, 30 and 44% in r²SCAN, and 10 and 12% in LAK. We found no measured coupling of a vacancy, or in a film.", "series": "Hyperfine couplings: oxygen vacancies in amorphous InGaZnO₄ of low density (5.24 g/cm³)", "cell": {"name": "cell 4, site 157", "atoms_with_no_defect": "In24 Ga24 Zn24 O96", "side_Å": 13.5, "film's_density_g/cm³": 5.24}, "charge": "+1", "metals_about_the_vacant_site_in_the_perfect_film": "GaZn3", "atoms_within_4_Å_of_the_defect_or_described_below,_by_their_numbers_in_this_cell,_xyz_in_Å": "the vacant site: 0.00 0.00 0.00; Ga 36: 0.68 -1.22 -1.14; Zn 58: -2.02 -0.91 1.05; Zn 64: 0.72 2.44 -0.16; Zn 55: 0.63 0.53 2.55; O 74: 2.47 -0.77 -1.05; O 159: -0.87 -0.58 2.66; O 162: 0.54 2.44 1.73; O 130: -3.00 0.47 0.40; O 150: 0.66 -3.06 -0.89; O 141: 0.07 -1.61 -2.87; O 158: 2.19 2.53 -1.27; O 88: 2.44 0.77 2.50; O 103: -0.54 3.30 -1.28; O 145: -1.94 -2.73 1.28; Zn 69: -0.31 -3.65 0.61; In 3: 3.06 0.92 -2.06; O 85: -2.13 3.15 1.08; In 18: 4.26 -1.35 -0.03; In 14: 0.20 -0.40 -4.48", "electrons": "one more than O²⁻, OH⁻, H⁻ and H₂ need", "spin's_spread": {"r²SCAN": 0.026, "LAK": 0.028, "HSE06": 0.022}, "atom_with_the_most_spin_in_its_sphere": {"r²SCAN": "Ga 36", "LAK": "Ga 36", "HSE06": "Ga 36"}, "nuclei,_which_are_any_H_and_the_atoms_with_the_most_spin_or_contact_density": [{"nucleus": "⁶⁹Ga of atom 36", "neighbours": "O at 1.85, 1.86 and 1.87 Å; nearest metal Ga at 2.95 Å", "from_the_defect_Å": 1.8, "in_the_perfect_film": "O at 1.82, 1.83, 1.85 and 1.86 Å; nearest metal Ga at 2.93 Å", "moved_from_there_Å": 0.15, "spin_in_s,_p_and_d": {"r²SCAN": "0.134 0.123 0.002", "LAK": "0.135 0.116 0.000", "HSE06": "0.139 0.126 0.005"}, "isotropic_coupling_MHz": {"r²SCAN": 2591, "LAK": 2653, "HSE06": 2659}, "principal_values_MHz": {"r²SCAN": [2514, 2516, 2742], "LAK": [2574, 2575, 2809], "HSE06": [2579, 2581, 2818]}}, {"nucleus": "¹⁷O of atom 74", "neighbours_(and_how_many_O_each_metal_has)": "Ga at 1.85 Å (3 O), In at 2.05 Å (5 O), In at 2.15 Å (5 O)", "from_the_defect_Å": 2.79, "in_the_perfect_film": "Ga at 1.82 Å (4 O), In at 2.05 Å (5 O), In at 2.12 Å (5 O)", "moved_from_there_Å": 0.19, "spin_in_s,_p_and_d": {"r²SCAN": "0.008 0.066 0.000", "LAK": "0.008 0.071 0.000", "HSE06": "0.008 0.063 0.000"}, "isotropic_coupling_MHz": {"r²SCAN": -67.4, "LAK": -69.4, "HSE06": -67.7}, "principal_values_MHz": {"r²SCAN": [-53.8, -54.5, -94.0], "LAK": [-56.2, -56.6, -95.5], "HSE06": [-54.2, -55.0, -94.0]}}, {"nucleus": "¹⁷O of atom 141", "neighbours_(and_how_many_O_each_metal_has)": "Ga at 1.87 Å (3 O), Ga at 2.01 Å (5 O), In at 2.02 Å (4 O)", "from_the_defect_Å": 3.29, "in_the_perfect_film": "Ga at 1.86 Å (4 O), In at 2.02 Å (4 O), Ga at 2.03 Å (5 O)", "moved_from_there_Å": 0.08, "spin_in_s,_p_and_d": {"r²SCAN": "0.006 0.044 0.000", "LAK": "0.006 0.050 0.000", "HSE06": "0.006 0.042 0.000"}, "isotropic_coupling_MHz": {"r²SCAN": -54.9, "LAK": -56.8, "HSE06": -54.0}, "principal_values_MHz": {"r²SCAN": [-45.3, -46.3, -73.1], "LAK": [-47.2, -47.8, -75.4], "HSE06": [-44.5, -45.5, -72.0]}}, {"nucleus": "⁶⁷Zn of atom 58", "neighbours": "O at 1.81, 1.83 and 2.02 Å; nearest metal Ga at 3.02 Å", "from_the_defect_Å": 2.45, "in_the_perfect_film": "O at 1.85, 1.90, 2.06 and 2.10 Å; nearest metal Zn at 2.93 Å", "moved_from_there_Å": 0.41, "spin_in_s,_p_and_d": {"r²SCAN": "-0.001 0.004 0.011", "LAK": "-0.003 0.003 0.012", "HSE06": "0.000 0.005 0.008"}, "isotropic_coupling_MHz": {"r²SCAN": -6.1, "LAK": -11.3, "HSE06": -3.0}, "principal_values_MHz": {"r²SCAN": [-2.6, -6.3, -9.4], "LAK": [-7.5, -11.4, -15.0], "HSE06": [0.4, -3.5, -6.0]}}, {"nucleus": "¹¹⁵In of atom 18", "neighbours": "O at 2.02, 2.06, 2.15, 2.15 and 2.34 Å; nearest metal Ga at 3.11 Å", "from_the_defect_Å": 4.47, "in_the_perfect_film": "O at 2.02, 2.07, 2.12, 2.14 and 2.36 Å; nearest metal Ga at 3.10 Å", "moved_from_there_Å": 0.06, "spin_in_s,_p_and_d": {"r²SCAN": "0.002 0.002 0.001", "LAK": "0.002 0.002 0.001", "HSE06": "0.003 0.003 0.001"}, "isotropic_coupling_MHz": {"r²SCAN": 69.9, "LAK": 58.6, "HSE06": 66.8}, "principal_values_MHz": {"r²SCAN": [66.1, 66.7, 77.1], "LAK": [54.8, 55.4, 65.7], "HSE06": [63.0, 63.3, 74.2]}}, {"nucleus": "¹¹⁵In of atom 14", "neighbours": "O at 2.02, 2.07, 2.11 and 2.17 Å; nearest metal Zn at 3.25 Å", "from_the_defect_Å": 4.5, "in_the_perfect_film": "O at 2.02, 2.07, 2.11 and 2.17 Å; nearest metal Zn at 3.26 Å", "moved_from_there_Å": 0.06, "spin_in_s,_p_and_d": {"r²SCAN": "0.002 0.000 0.000", "LAK": "0.002 0.000 0.000", "HSE06": "0.002 0.000 0.000"}, "isotropic_coupling_MHz": {"r²SCAN": 60.8, "LAK": 44.3, "HSE06": 52.9}, "principal_values_MHz": {"r²SCAN": [59.6, 59.9, 62.8], "LAK": [43.0, 43.5, 46.3], "HSE06": [51.7, 52.0, 55.1]}}], "ESR_pattern's_standard_deviation_mT": {"whole": {"r²SCAN": 104.1, "LAK": 106.4, "HSE06": 106.7}, "without_the_nucleus_that_adds_most": {"r²SCAN": 10.8, "LAK": 8.7, "HSE06": 9.6}}, "run_times": ["r²SCAN single point with spin, and hyperfine couplings, in VASP (167 atoms): 2,626 s on 16 vCPUs (AMD EPYC).", "LAK single point with spin, and hyperfine couplings, in VASP (167 atoms): 1,919 s on 16 vCPUs (Intel Xeon).", "HSE06 single point with spin, and hyperfine couplings, in VASP (167 atoms): 3,726 s on 32 vCPUs (Intel Xeon)."]}